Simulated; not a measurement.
{"formula": "CdZnSe2", "space_group": "R3m", "property": "point defect", "of": {"defect": "interstitial H"}, "method": {"name": "HSE06 supercell at one k-point, with the atoms held where r²SCAN+rVV10 left them after a search in PBEsol, and corrected for its size", "program": "VASP 6.6.1, with our DFT code for the band gap and the permittivities, and pydefect 0.10.1 for the correction", "known_error": "Hydrogen's levels were 0.09 eV from measured ones on average in eight semiconductors."}, "notes": ["Charges from +1 to −1 were calculated, in a supercell of 48 atoms whose images lie 11.0 Å apart. There, at one mean-value k-point, away from Γ, VASP relaxed twelve defect structures with PBEsol, and then, with r²SCAN+rVV10, the best at each charge that the defect held. A relaxation stops, often at its first step in the second functional, once it is predicted to gain under 4 meV more in the first or 8 meV in the second, and that gain is counted. One that runs out of steps may have up to 50 meV left. The size correction (after Kumagai and Oba) uses a static permittivity of 9.6 to 10.0 by axis.", "Only its likeliest places were calculated, so a lower one may have been missed. Only the nearest neighbours are listed, so longer bonds may be left out.", "The remaining notes are on the crystal's structure and ground state.", "The gap in r²SCAN+rVV10 is typically 20 to 30% too narrow, by our tests."], "structure": {"cell": {"a": 4.135, "c": 20.51}, "sites": [["Cd", "3a", 0, 0, 0], ["Zn", "3a", 0, 0, 0.4974], ["Se", "3a", 0, 0, 0.1282], ["Se", "3a", 0, 0, 0.6161]], "relaxed_in": "r²SCAN+rVV10", "starting_structure": "a calculated one from the Materials Project"}, "values": {"host_band_gap_eV": 1.73, "stable_charges": [1, -1], "transition_levels": [{"charges": "+1/-1", "above_valence_band_eV": 1.49, "below_conduction_band_eV": 0.24}]}, "ground_state": {"method": "r²SCAN+rVV10", "program": "our DFT code", "energy_above_hull_meV_per_atom": 27, "magnetic_order": "none"}, "notes_on_the_results": {"notes": ["VASP then ran HSE06 on three of the defect's structures and on the perfect cell, with the atoms held. Those are the states that were stable in r²SCAN or might become so, and the hybrid hasn't tested any other charge. The valence-band top is the perfect cell's highest level, moved by r²SCAN's step from its k-point to the true top, and the gap of 1.7 eV is HSE06's by our DFT code.", "As the Fermi level rises through the gap, the defect's charge goes from +1 to −1. (+1/−1) lies 1.49 eV above the valence-band top and 0.24 eV below the conduction-band bottom. It takes more than one electron at once (negative U), and there the charge 0 lies 0.22 eV higher by a hydrogen-like estimate.", "Counting from the valence-band top, the study from r²SCAN+rVV10's energies, in the same gap, has (+1/−1) at 1.31 eV.", "At a charge of +1, it has 1 Se at 1.49 Å, and one Zn atom has moved 0.8 Å away from it. At a charge of −1, it has 1 Zn at 1.70 Å.", "The remaining notes are on the crystal's structure and ground state.", "Another structure of this formula, one built by analogy in space group I-42d, lies 23 meV per atom below the crystal."]}, "run_times": {"this_property": ["Our DFT code, r²SCAN single point, 2 runs (4 atoms): 5 s (108 k-points) and 7 s (392 k-points) on 4 vCPUs (AMD EPYC).", "Our DFT code, r²SCAN single point with band energies, 2 runs (4 atoms, 108 k-points): 4 s (bands at 3 k-points) and 7 s (bands at 68 k-points) on 4 vCPUs (AMD EPYC).", "Our DFT code, HSE06 single point (4 atoms, 196 k-points): 29 s on 16 vCPUs (Intel Xeon).", "Our DFT code, r²SCAN single point with band energies (4 atoms, 196 k-points, bands at 4 k-points): 8 s on 4 vCPUs (Intel Xeon).", "Our DFT code, r²SCAN DFPT Γ-point phonons, permittivity and Born charges with their ground state (4 atoms, 256 k-points, 864-point k-mesh for the density and further k-points of its own for the field's response): 17 s on 16 vCPUs (AMD EPYC).", "pydefect, finite-size charge corrections, 14 runs: 2 to 3 s each on 4 vCPUs (AMD EPYC), summing to 34 s.", "Its runs, timed or not, include those on the perfect crystal, and the semilocal search for the defect's structures."]}}